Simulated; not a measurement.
{"formula": "AgMnF6", "space_group": "P-1", "property": "lattice thermal conductivity", "of": {"temperature_K": 600}, "method": {"name": "the phonons' Boltzmann equation with three-phonon, four-phonon and isotope scattering but none by spins, and wave-like tunnelling between branches, on forces from r²SCAN+U", "program": "The DFT code, phono3py 4.13 and FourPhonon 1.3, with our own scripts for the force constants", "known_error": "In our tests near 300 K, some in PBEsol, crystals that were too anharmonic for this method or had imaginary modes came out at 0.3 to 4 times the measured value."}, "notes": ["The crystal is taken as perfectly ordered, and any mixing of its elements on one kind of site, as in a solid solution, would usually lower the conductivity, and greatly if their masses differ widely.", "The forces are those of the ferrimagnetic state that was calculated, at 0 K. Heat that the spins carry is left out, and so is their scattering of phonons. That scattering would lower the lattice's part, above all where the spins are disordered. In our test at 300 K, MnF₂, MnO and MnTe, and NiO and Fe₂O₃ with a U, came out at 0.7 to 1.4 times their measured conductivities, but Cr₂O₃ at 3.4 times.", "An element's sites are numbered in the order in which the structure lists them.", "Wavevectors q are in the reciprocal axes of the conventional cell.", "The remaining notes are on the crystal's structure and ground state.", "r²SCAN+U can choose the wrong magnetic order, or give one to a crystal that really has none."], "caution": "Some of these results are doubtful; see the notes after them.", "structure": {"cell": {"a": 4.91, "b": 5.148, "c": 5.296, "alpha": 65.93, "beta": 89.32, "gamma": 59.11}, "sites": [["Ag", "1a", 0, 0, 0], ["Mn", "1f", 0.5, 0, 0.5], ["F", "2i", 0.1194, 0.1549, 0.2704], ["F", "2i", 0.2668, 0.1631, 0.7313], ["F", "2i", 0.4484, 0.4024, 0.2884]], "relaxed_in": "r²SCAN+U (U = 1.7 eV on Mn)", "starting_structure": "a calculated one, made by putting other elements into a structure from the Materials Project or the Crystallography Open Database and relaxing it with the learned potential PET-OMat"}, "values": {"conductivity_W_per_m_K": null}, "ground_state": {"method": "r²SCAN+U", "program": "dft", "energy_above_hull_meV_per_atom": 0, "magnetic_order": "ferrimagnetic"}, "notes_on_the_results": {"notes": ["The conductivity isn't settled, since at 600 K the calculated widths of its phonons are on average 9.5% of their frequencies, and we trust this perturbation theory only up to 8%. Without four-phonon scattering, whose calculated rates are unsure once they are so high, the mean width would be 6.1%. The fitted force constants give no imaginary phonon.", "The solution itself came to 1.56 W/(m K), as a mean over directions. That and the figures below may be far off, and count as no values. In our tests, crystals that were too anharmonic mostly came out at 0.4 to 0.9 times their measured conductivities, but CuI at 4 times. The force constants were fitted to the forces in 178 randomly displaced supercells, with Born charges found by perturbation theory with PBEsol+U, on the crystal as relaxed in that, with a U of 5 eV on Ag and 3.9 eV on Mn.", "By direction, the solution came to 1.74 W/(m K) along a, 1.37 along b and 1.84 along c, and its principal values are 1.08, 1.72 and 1.87. The lowest lies 7° from the normal to a and c.", "The heat capacity is 3.09 MJ/(m³ K). In displacements as large as classical thermal motion's, the cubic forces are 26% of the harmonic ones. The strongest bonds set that figure, which says little of a loosely held atom. Over all the modes, most of which carry little heat, the phonons' widths are on average 9.5% of their frequencies, and would be 6.1% without four-phonon scattering. Four-phonon collisions make 35% of the scattering of those that carry the heat.", "Half of the heat is carried by phonons below 51 cm⁻¹, and nine tenths below 379, in a spectrum that reaches 706 and whose widest gap runs from 402 to 448. Half is carried by free paths of over 3.8 nm, in modes that hold 1.9% of the heat capacity. Half is carried by phonons that are faster than 2.4 km/s, and half by those that live longer than 1.4 ps. These medians follow whichever modes still carry the heat, so more scattering can raise them.", "By frequency, in steps of 100 cm⁻¹ from zero, the shares of the heat are 74, 9, 3, 5, 1 and 5%, with 4% above 600. By branch, counted from the lowest at each wavevector, the first 6 carry 30, 27, 16, 2, 2 and 1%, and the other 18 together 22%.", "These are the 8 modes with the largest shares of the heat on this mesh of 1,331 wavevectors, each with its number of equivalent wavevectors, its frequency, speed and lifetime, and their joint share: branch 3 at q = (0, 0, 1/11), ×2, 26 cm⁻¹, 4.2 km/s, 7.2 ps, 1.2%; branch 1 at q = (1/11, 1/11, 0), ×2, 12 cm⁻¹, 3.2 km/s, 11 ps, 1.2%; branch 3 at q = (1/11, 1/11, 0), ×2, 25 cm⁻¹, 4.0 km/s, 7.1 ps, 1.2%; branch 3 at q = (1/11, 0, 0), ×2, 26 cm⁻¹, 3.9 km/s, 7.1 ps, 1.2%; branch 1 at q = (1/11, 0, 0), ×2, 16 cm⁻¹, 3.4 km/s, 9.1 ps, 1.1%; branch 2 at q = (1/11, 0, −1/11), ×2, 19 cm⁻¹, 2.4 km/s, 20 ps, 1.1%; branch 2 at q = (0, 1/11, 1/11), ×2, 19 cm⁻¹, 3.3 km/s, 8.6 ps, 1.0%; branch 2 at q = (1/11, 1/11, 1/11), ×2, 16 cm⁻¹, 2.2 km/s, 20 ps, 0.9%. The modes nearest Γ also stand for the longer waves that the mesh misses, so their shares, and those of the lowest frequencies, depend on the mesh. The four-phonon rates are sampled at random, so the lifetime and share of a mode that is scattered mostly that way can be far off.", "It would be 47% higher without four-phonon scattering, the same with one isotope of each element, and 1% lower by relaxation times, which treat every collision as resisting the flow. Tunnelling between modes gives 31% of it, or 0.48 W/(m K), which is left out of the shares of the heat above. Our own correction for the longest sound waves, which phono3py's mesh samples poorly, gives 6% of the conductivity. In grains of 100 nm, whose walls scatter every phonon, it is 1.47 W/(m K), or 94% as much. That includes 0.48 W/(m K) of tunnelling, which was calculated again with the walls' scattering added to the modes' widths. Of the heat in those grains, tunnelling aside, half is carried below 54 cm⁻¹ and nine tenths below 469, and the lowest three branches carry 71%. With tunnelling, the conductivity within such a grain is 1.64 W/(m K) along a, 1.30 along b and 1.75 along c. Tunnelling isn't calculated again for the mean values without four-phonon scattering and with one isotope of each element, but is held at 0.48 W/(m K).", "By the fitted force constants, the lowest optical mode at Γ is 99 cm⁻¹, with 100% of its kinetic energy on F (52% on F1 and 35% on F3); and the lowest mode of the waves that double the cell, at q = (0, 1/2, 0), is 36 cm⁻¹, moving the atoms mostly along a, with 44% of its kinetic energy on Ag, 37% on F (13% on F1 and 13% on F2) and 20% on Mn. Under 40 cm⁻¹ the fit can be off by tens of cm⁻¹, and can hide a weak instability. A mode can be low because its atoms are heavy, so these shares needn't show which atom is held most loosely.", "At 600 K its phonons are strongly damped. Heat then also shifts their frequencies, which is left out, and can change the value by a third or more.", "A separate calculation of its harmonic spectrum, by frozen waves, found no imaginary mode at its own wavevectors.", "The remaining notes are on the crystal's structure and ground state.", "The crystal has moments on Ag, which has no U, and in our tests on such compounds the gap in r²SCAN+U was typically a third of HSE06's."]}, "run_times": {"this_property": ["Drawing of randomly displaced supercells: 2 s on 4 vCPUs (AMD EPYC).", "r²SCAN+U single point, 156 runs (spin-polarised): from 9 s (24 atoms, 24 k-points) to 34 s (40 atoms, 3×3×3 k-mesh) on 16 vCPUs (AMD EPYC), summing to 40 min.", "r²SCAN+U single point, 26 runs (24 atoms, spin-polarised): from 16 s (12 k-points) to 27 s (18 k-points) on 4 vCPUs (AMD EPYC), summing to 9.8 min.", "PBEsol+U single point, 4 runs (8 atoms, spin-polarised): from 7 s (48 k-points, light settings) to 10 s (100 k-points) on 4 vCPUs, summing to 34 s.", "PBEsol+U single point (8 atoms, 392 k-points, spin-polarised): 10 s on 16 vCPUs (AMD EPYC).", "PBEsol+U search for the lowest filling of the orbitals, 2 runs (8 atoms, 3×3×3 k-mesh, spin-polarised, light settings): 4 to 11 s each on 4 vCPUs.", "PBEsol+U relaxation (8 atoms, 100 k-points, spin-polarised, 7 steps): 13 s on 16 vCPUs (AMD EPYC).", "PBEsol+U single point with band energies, 2 runs (8 atoms, 392 k-points, spin-polarised): 13 s (bands at 29 k-points) and 16 s (bands at 316 k-points) on 16 vCPUs (AMD EPYC).", "PBEsol+U DFPT permittivity and Born charges with their ground state (8 atoms, 240 k-points, further k-points of its own for the field's response, spin-polarised): 40 s on 16 vCPUs (AMD EPYC).", "phono3py and FourPhonon, phonon Boltzmann transport with three-phonon scattering and randomly sampled four-phonon processes, after a fit of force constants to given forces (8 atoms, 1,331 three-phonon q-points): 12 min on 16 vCPUs (AMD EPYC).", "Together these used 15 vCPU-hours."]}}